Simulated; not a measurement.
{"material": "amorphous Sn₅₂In₃₈Si₁₀ oxide", "nominal_atomic_percent": {"In": 13.52, "O": 64.41, "Si": 3.56, "Sn": 18.51}, "how_its_cells_were_made": "The learned potential PET-MAD-S 1.6 cooled 6 melts of about 103 atoms (starting temperature 3300 to 3800 K) at 73 to 84 K/ps, with its pressure corrected to DFT's, to 45% of their starting temperature, and then to 300 K in a few ps. VASP, in r²SCAN+rVV10 without spin, then relaxed each glass's atoms and volume at 0 K. Springs kept the hot anions from pairing. So fast a quench leaves more disorder than a real glass has, and the composition may really crystallise or unmix.", "cell": "Number 2 of 6. One cell's values scatter about the glass's.", "atoms_in_the_cell": {"In": 14, "O": 67, "Si": 4, "Sn": 19}, "structure": {"method": "A learned potential's quench, last relaxed in r²SCAN+rVV10 by our DFT code.", "cubic_cell_side_angstrom": 11.079, "positions_angstrom": {"In": [[0.44, 1.06, 9.88], [4.35, 2.43, 2.64], [0.98, 7.8, 3.54], [10.13, 10.66, 2.08], [3.32, 4.9, 5.36], [3.18, 1.39, 7.76], [6.66, 10.66, 2.07], [5.7, 1.5, 10.48], [6.45, 10.2, 6.67], [4.43, 7.66, 7.09], [10.07, 8.19, 6.91], [8.98, 6.09, 3.05], [5.88, 7.69, 3.81], [1.07, 5.84, 8.29]], "O": [[10.01, 3.37, 4.79], [1.99, 2.28, 9.38], [3.51, 0.67, 3.4], [8.0, 8.16, 3.53], [5.56, 1.15, 1.46], [8.08, 10.24, 8.45], [0.02, 8.63, 5.13], [7.05, 10.58, 4.31], [0.81, 0.17, 3.33], [5.68, 9.0, 8.15], [6.78, 5.79, 3.11], [2.5, 6.28, 4.03], [5.18, 9.4, 2.79], [3.47, 4.36, 1.63], [10.96, 8.75, 1.97], [10.08, 6.23, 7.39], [9.92, 8.94, 10.1], [7.24, 7.6, 10.11], [3.06, 6.04, 7.15], [8.24, 4.2, 10.74], [2.61, 5.06, 9.6], [8.3, 5.57, 5.15], [11.05, 6.02, 10.1], [10.49, 3.0, 10.23], [1.98, 3.57, 4.1], [10.62, 1.16, 5.53], [11.01, 5.92, 3.53], [8.55, 3.44, 7.49], [0.52, 4.17, 6.84], [4.3, 0.52, 9.24], [9.5, 10.45, 4.14], [2.53, 9.17, 2.79], [6.24, 10.32, 10.7], [5.26, 6.37, 5.39], [1.39, 10.61, 8.84], [8.19, 0.77, 6.51], [2.88, 1.89, 1.12], [1.62, 8.43, 10.52], [4.52, 3.28, 9.99], [9.33, 4.09, 2.12], [8.36, 9.94, 1.18], [2.47, 9.7, 5.57], [3.39, 3.38, 7.02], [7.93, 1.56, 11.01], [7.24, 2.76, 4.95], [3.42, 10.04, 0.48], [5.83, 5.56, 11.05], [5.34, 6.28, 8.64], [4.63, 7.86, 10.66], [0.81, 7.99, 8.05], [5.89, 4.18, 6.89], [1.89, 1.16, 6.17], [8.59, 1.36, 2.64], [4.51, 7.01, 2.23], [0.95, 4.09, 1.03], [3.19, 8.81, 8.51], [10.4, 10.24, 7.06], [5.07, 8.97, 5.47], [6.17, 3.49, 1.9], [6.84, 2.03, 8.79], [8.17, 8.95, 6.03], [4.78, 4.01, 4.06], [1.69, 6.82, 1.45], [0.49, 0.28, 0.7], [9.79, 1.15, 8.65], [9.56, 6.49, 1.07], [5.28, 0.89, 6.57]], "Si": [[5.84, 6.84, 10.11], [9.19, 0.04, 7.65], [8.25, 9.47, 4.48], [1.64, 9.03, 8.97]], "Sn": [[8.02, 9.4, 10.32], [2.61, 3.46, 10.9], [4.23, 4.59, 8.4], [3.85, 10.0, 4.22], [0.68, 10.58, 5.33], [5.29, 5.26, 1.8], [10.18, 4.69, 0.27], [6.64, 2.33, 6.87], [2.2, 0.12, 1.79], [9.64, 4.64, 6.33], [6.45, 4.76, 4.97], [0.83, 2.72, 5.48], [3.22, 8.11, 1.12], [4.57, 9.71, 9.73], [8.88, 1.55, 4.6], [10.95, 7.72, 0.24], [8.65, 2.72, 9.41], [7.96, 2.89, 1.4], [1.63, 5.06, 2.65]]}}, "density": {"method": "The volume that VASP's r²SCAN+rVV10 gave after the learned potential's quench.", "known_error": "It was 4% from the measured density (root mean square) in 45 oxide glasses and dense films.", "g_per_cm3": 6.16}, "thermal_conductivity": {"method": "Calculated by the harmonic theory of Allen and Feldman, in r²SCAN+rVV10 without spin, by our plane-wave PAW DFT code. That relaxed the cell's atoms again at its volume, to 0.003 eV/Å, and found its force constants by perturbation theory, at 500 eV and Γ. They were interpolated to 4×4×4 wavevectors, with the long-ranged forces of the Born charges. A mode's diffusivity sums its couplings to the others by the heat flux, and we gave that sum's delta function a Gaussian's standard deviation of 1.1 meV, which is four spacings of the lower half of the modes. The modes have Bose–Einstein statistics, and the structure is frozen at every temperature. Anharmonicity, the long free paths of sound waves, any electrons' heat and a film's interfaces are left out.", "known_error": "It usually reads low, and it failed its check on films. For about 55 bulk oxide glasses at room temperature, it gave a median 0.8 of the measured value, and 0.65 to 1.1 for eight in ten. About a quarter of those were measured as diffusivities, which we multiplied by our own heat capacities. For 19 oxide and nitride films the median was 0.8 too, but that range was 0.5 to 1.6, and it predicted the changes between one laboratory's films no better than assuming none. In–Zn and In–Ga–Zn oxides read 0.45 to 0.75, and no oxide of Hf or Zr could be checked. Other temperatures are nearly unchecked, and the cold values can be much lower still, as Si₃N₄'s was at 100 K.", "at_300_k_w_per_m_k": 0.687, "along_x_y_and_z_at_300_k_w_per_m_k": [0.706, 0.695, 0.659], "by_temperature_w_per_m_k": {"100 K": 0.382, "150 K": 0.503, "200 K": 0.587, "250 K": 0.646, "300 K": 0.687, "400 K": 0.738, "500 K": 0.765, "600 K": 0.782}}, "dielectric_response": {"method": "Perturbation theory in r²SCAN+rVV10 by our DFT code, on a shifted 2×2×2 mesh, with the ions' part from the harmonic modes at Γ. One soft mode can dominate that part in a cell.", "known_error": "These weren't themselves checked against measurements. In 356 oxide cells both constants were a median 2% above those of a method in VASP, whose static constant erred by about 25% against measured oxides. That one was 1.6 to 1.8 times too high for five of nine films with much La or Zr, and only 0.4 to 0.6 of the four highest measured constants, those of Nb₂O₅, SrTa₂O₆, LaLuO₃ and a bismuth borate.", "electronic_dielectric_constant": 4.01, "static_dielectric_constant": 13.5, "mean_born_charges_e": {"In": 3.38, "O": -2.03, "Si": 3.37, "Sn": 3.97}}, "run_times": ["r²SCAN+rVV10 relaxation, perturbation theory with a field and Allen–Feldman sums in our DFT code (104 atoms): 622 s on 16 vCPUs (AMD EPYC)."]}